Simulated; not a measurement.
{"formula": "PdPtSe4", "space_group": "C2/m", "property": "band gap", "method": {"name": "HSE06, without phonons or spin–orbit coupling, but for the values that name the coupling", "program": "dft", "known_error": "In our tests HSE06 closed several narrow gaps, of up to 0.3 eV, and an optical one of 0.75 eV. A zero can also be false where the real crystal has a lower symmetry."}, "notes": ["The calculation keeps the crystal's symmetry, so it could miss a gap that needs orbitals or charges to order, or atoms to pair."], "structure": {"cell": {"a": 11.949, "b": 3.747, "c": 6.486, "beta": 122.83}, "sites": [["Pd", "2a", 0, 0, 0], ["Pt", "2d", 0, 0.5, 0.5], ["Se", "4i", 0.1276, 0, 0.4619], ["Se", "4i", 0.3699, 0, 0.0383]], "relaxed_in": "r²SCAN+rVV10", "starting_structure": "a calculated one from the Alexandria database"}, "values": {"band_gap_eV": 0.0, "band_gap_with_spin_orbit_eV": 0.0}, "ground_state": {"method": "r²SCAN+rVV10", "program": "dft", "energy_above_hull_meV_per_atom": 3, "band_gap_eV": 0.0, "band_gap_with_spin_orbit_eV": 0.0, "magnetic_order": "none"}, "notes_on_the_results": {"notes": ["When HSE06 is made self-consistent with spin–orbit coupling, there is still no gap."]}, "run_times": {"this_property": ["HSE06 single point with band energies (6 atoms, 135 k-points, bands at 9 k-points): 3.2 min on 16 vCPUs (AMD EPYC).", "HSE06 single point (6 atoms, 135 k-points): 60 s on 16 vCPUs (AMD EPYC).", "r²SCAN+SOC single point with band energies (6 atoms, 225 k-points, with a search for the band edges over many further k-points): 27 s on 16 vCPUs (AMD EPYC).", "HSE06+SOC single point with band energies (6 atoms, 135 k-points, bands at 3 k-points): 9.3 min on 16 vCPUs (AMD EPYC).", "r²SCAN single point, 2 runs (6 atoms): 7 s (72 k-points) and 24 s (720 k-points) on 4 vCPUs (AMD EPYC).", "r²SCAN single point with band energies (6 atoms, 384 k-points, bands at 502 k-points): 14 s on 16 vCPUs (AMD EPYC).", "Together these used 3.8 vCPU-hours."]}}